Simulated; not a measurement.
{"material": "amorphous Zn₃₀Sn₂₇Al₂₂Ga₂₁ oxide", "family": "amorphous oxide semiconductors", "design": {"base": "Zn", "second": "Ga", "second_percent": 21, "third": "Al", "third_percent": 22, "fourth": "Sn", "fourth_percent": 27}, "nominal_atomic_percent": {"Al": 8.85, "Ga": 8.45, "O": 59.76, "Sn": 10.87, "Zn": 12.07}, "method": "One cell of this glass, which learned potentials quenched from the melt and DFT then relaxed. One cell's values scatter about the glass's. Springs kept the hot anions from pairing. So fast a quench leaves more disorder than a real glass has, and the composition may really crystallise or unmix. VASP then calculated the cells in r²SCAN+rVV10 at one k-point, without spin. A cell counts as relaxed if no force is over 0.15 eV/Å. A learned potential proposes how the ions follow a strain or a field, and directions in which it slides are pinned. That can leave one cell's modulus a fifth too high. The moduli are Voigt's averages, an upper bound. Neighbours are counted within 1.32 times the cation's usual distance to its three nearest anions, and their means are over the cations. The mean bond length averages each kind of bond's median. The formation energy is from the elements' crystals and molecules, whose runs had their own cutoff and k-meshes, with no correction. The electrons' responses are plain r²SCAN's. The spectrum is of independent electrons on a finer mesh, with the empty bands raised by HSE06's shift. Tauc's line is fitted where α is 30,000 to 200,000 per cm, and no gap is given where it ends well below the cells' lowest transitions. The index is at 633 nm, from ε∞ in a finite field, with that spectrum's dispersion.", "check_against_measurements": {"summary": "Against measurements on dense films and bulk glasses of oxides and oxynitrides, this method's mean error, and its root-mean-square error in a change, were: density 1% low and 5% (45 cases); Young's modulus 18% low and 21% (29 cases); index 1% high and 3% (34 cases); dielectric constant κ 3% low and 37% (76 cases); Tauc gap 13% low and 23% (31 cases, and 1 with no value). Over amorphous materials of all sorts, they were 1% high and 2% for 50 bond lengths, and 1% high and 13% for 53 coordination numbers. No formation energy or thermal conductivity was compared.", "properties": {"density": {"bar": "met", "least_change_taken_as_resolved": "12%"}, "Young's modulus": {"bar": "missed, with an error in a change of 21% (23% among films), against a bar of 11% and 64% for predicting no change", "least_change_taken_as_resolved": "26%"}, "refractive index": {"bar": "missed, with an error in a change of 4.1% among films, against a bar of 3.5% and 19% for predicting no change", "least_change_taken_as_resolved": "7%"}, "dielectric constant κ": {"bar": "missed, with an error in a change of 37% (45% among films), against a bar of 15% and 90% for predicting no change", "least_change_taken_as_resolved": "57%"}, "mean bond length": {"bar": "missed, with an error in a change of 2.7% among films, against a bar of 2% and 22% for predicting no change", "least_change_taken_as_resolved": "4%"}, "mean coordination number": {"bar": "missed, with an error in a change of 13% (15% among films), against a bar of 10% and 69% for predicting no change", "least_change_taken_as_resolved": "17%"}}}, "atoms_in_the_cell": {"Al": 9, "Ga": 9, "O": 62, "Sn": 11, "Zn": 13}, "density_g_per_cm3": 5.58, "youngs_modulus_gpa": 128.785, "mean_coordination": 5.071, "mean_bond_length_angstrom": 1.983, "formation_energy_ev_per_atom": -2.077, "bulk_modulus_gpa": 139.85, "shear_modulus_gpa": 47.822, "failures": [], "structure_from_the_learned_potential": {"cubic_cell_side_angstrom": 10.627, "positions_angstrom": {"Al": [[7.614, 4.063, 10.182], [6.151, 2.852, 1.737], [8.721, 4.292, 2.673], [9.799, 2.959, 7.045], [2.383, 5.178, 4.028], [0.939, 7.939, 2.786], [6.394, 7.559, 6.192], [3.443, 9.468, 2.183], [10.426, 3.292, 0.703]], "Ga": [[0.43, 9.384, 5.165], [6.309, 9.958, 8.826], [2.896, 3.201, 1.779], [5.849, 5.255, 3.803], [6.491, 10.335, 1.394], [9.685, 8.542, 0.41], [2.03, 8.597, 10.482], [9.358, 7.961, 7.606], [3.603, 10.044, 6.613]], "O": [[3.289, 2.974, 6.097], [3.393, 8.051, 1.06], [8.704, 5.834, 3.589], [9.831, 1.638, 0.158], [0.641, 7.627, 0.997], [0.773, 5.066, 4.995], [2.66, 10.415, 0.467], [8.207, 7.194, 6.392], [10.592, 4.193, 2.309], [7.728, 5.64, 9.402], [6.542, 9.266, 10.59], [5.628, 3.824, 5.032], [4.143, 5.36, 3.1], [1.905, 6.486, 2.922], [7.235, 1.382, 1.759], [10.547, 7.842, 4.252], [9.596, 10.455, 4.633], [0.439, 9.69, 10.076], [2.898, 4.804, 0.733], [6.043, 3.498, 0.099], [0.376, 2.263, 5.821], [8.579, 3.346, 8.862], [5.717, 6.067, 7.034], [9.279, 7.721, 9.377], [6.853, 4.16, 2.696], [6.279, 8.07, 8.43], [2.156, 9.147, 5.633], [6.101, 6.716, 1.635], [7.142, 0.915, 4.505], [6.672, 1.098, 9.614], [4.656, 10.516, 8.214], [3.22, 5.779, 5.504], [4.524, 2.552, 2.336], [8.103, 10.173, 8.143], [4.319, 0.492, 5.187], [8.291, 1.882, 6.737], [3.188, 2.53, 8.967], [5.875, 3.559, 7.764], [2.365, 3.433, 3.548], [2.633, 8.147, 8.842], [4.22, 8.655, 3.619], [2.227, 0.338, 7.626], [10.403, 1.47, 8.165], [7.209, 9.444, 2.904], [8.833, 2.85, 3.788], [9.605, 9.991, 1.618], [10.53, 6.501, 7.263], [1.545, 2.414, 0.774], [1.683, 9.551, 2.664], [6.311, 6.882, 4.506], [3.206, 5.382, 8.083], [10.132, 9.424, 6.825], [4.85, 10.57, 2.19], [8.675, 3.904, 0.905], [8.827, 4.395, 6.313], [8.434, 7.398, 1.11], [4.992, 6.408, 10.029], [0.091, 1.413, 2.761], [4.468, 8.264, 6.55], [0.383, 4.726, 10.297], [6.716, 9.317, 5.793], [0.782, 3.881, 7.804]], "Sn": [[8.626, 1.361, 9.147], [0.714, 0.458, 1.124], [4.495, 4.467, 6.66], [9.665, 6.044, 5.311], [8.787, 0.845, 3.046], [1.839, 2.268, 7.234], [5.66, 10.032, 4.139], [4.31, 7.184, 8.314], [8.247, 10.619, 6.113], [6.9, 7.238, 10.395], [4.207, 6.256, 1.311]], "Zn": [[9.866, 5.757, 9.172], [7.342, 4.863, 7.533], [4.074, 2.351, 4.353], [0.411, 2.972, 4.002], [5.268, 2.473, 9.175], [7.411, 2.89, 5.198], [7.535, 7.438, 2.912], [1.559, 5.496, 6.855], [2.218, 4.221, 9.515], [0.512, 10.287, 8.242], [3.371, 7.669, 4.993], [0.934, 5.627, 1.369], [3.285, 0.583, 9.434]]}}, "structure_relaxed_by_dft": {"cubic_cell_side_angstrom": 10.614, "positions_angstrom": {"Al": [[7.613, 4.056, 10.167], [6.147, 2.85, 1.738], [8.718, 4.288, 2.672], [9.771, 2.956, 7.051], [2.38, 5.169, 4.025], [0.939, 7.932, 2.79], [6.385, 7.558, 6.206], [3.438, 9.464, 2.173], [10.417, 3.3, 0.701]], "Ga": [[0.431, 9.386, 5.146], [6.297, 9.933, 8.812], [2.895, 3.206, 1.778], [5.848, 5.266, 3.788], [6.486, 10.337, 1.368], [9.666, 8.536, 0.418], [2.021, 8.585, 10.467], [9.33, 7.966, 7.6], [3.599, 10.028, 6.6]], "O": [[3.276, 2.964, 6.093], [3.395, 8.048, 1.053], [8.684, 5.823, 3.594], [9.823, 1.641, 0.173], [0.643, 7.621, 1.002], [0.77, 5.063, 4.994], [2.652, 10.408, 0.474], [8.199, 7.19, 6.372], [10.585, 4.191, 2.31], [7.727, 5.623, 9.379], [6.542, 9.227, 10.573], [5.618, 3.823, 5.021], [4.13, 5.35, 3.091], [1.903, 6.486, 2.933], [7.238, 1.393, 1.75], [10.522, 7.831, 4.244], [9.57, 10.436, 4.615], [0.429, 9.679, 10.065], [2.89, 4.812, 0.728], [6.04, 3.502, 0.099], [0.361, 2.247, 5.821], [8.563, 3.322, 8.85], [5.706, 6.051, 7.025], [9.228, 7.723, 9.373], [6.854, 4.147, 2.698], [6.289, 8.05, 8.387], [2.159, 9.13, 5.616], [6.104, 6.685, 1.643], [7.128, 0.918, 4.486], [6.654, 1.078, 9.635], [4.644, 10.49, 8.211], [3.22, 5.762, 5.499], [4.523, 2.547, 2.333], [8.092, 10.165, 8.136], [4.322, 0.493, 5.181], [8.27, 1.886, 6.713], [3.187, 2.519, 8.961], [5.868, 3.529, 7.742], [2.361, 3.43, 3.55], [2.638, 8.141, 8.826], [4.218, 8.644, 3.601], [2.218, 0.334, 7.613], [10.378, 1.465, 8.164], [7.205, 9.436, 2.884], [8.831, 2.846, 3.786], [9.585, 9.996, 1.614], [10.528, 6.508, 7.269], [1.538, 2.42, 0.772], [1.678, 9.543, 2.665], [6.296, 6.89, 4.513], [3.203, 5.371, 8.079], [10.118, 9.423, 6.809], [4.842, 10.564, 2.177], [8.668, 3.904, 0.904], [8.821, 4.399, 6.318], [8.434, 7.37, 1.122], [4.996, 6.408, 10.017], [0.112, 1.402, 2.776], [4.468, 8.249, 6.538], [0.381, 4.725, 10.28], [6.709, 9.314, 5.79], [0.769, 3.877, 7.797]], "Sn": [[8.614, 1.342, 9.163], [0.721, 0.467, 1.128], [4.488, 4.449, 6.651], [9.652, 6.042, 5.309], [8.783, 0.848, 3.036], [1.824, 2.261, 7.227], [5.66, 10.016, 4.125], [4.309, 7.167, 8.3], [8.235, 0.001, 6.101], [6.915, 7.215, 10.381], [4.209, 6.256, 1.309]], "Zn": [[9.872, 5.75, 9.132], [7.32, 4.848, 7.513], [4.072, 2.34, 4.35], [0.409, 2.97, 4.007], [5.251, 2.476, 9.177], [7.381, 2.885, 5.178], [7.533, 7.433, 2.918], [1.56, 5.488, 6.845], [2.214, 4.213, 9.505], [0.513, 10.264, 8.23], [3.38, 7.645, 4.976], [0.935, 5.628, 1.365], [3.272, 0.578, 9.424]]}}, "run_times": ["melt and quench on the learned potential PET-MAD-S 1.6 (with VASP's single points, to correct its pressure), 6 runs (97 to 104 atoms): 3,033 to 4,042 s each on 16 vCPUs (AMD EPYC).", "r²SCAN+rVV10 relaxation in VASP, 6 runs (97 to 104 atoms): 1,075 to 2,103 s each on 16 vCPUs (AMD EPYC).", "r²SCAN response to a field in VASP, 4 runs (97 to 102 atoms): 1,309 to 2,743 s each on 16 vCPUs (AMD EPYC, Intel Xeon).", "r²SCAN+rVV10 force constants in VASP, 4 runs (97 to 102 atoms): 1,691 to 2,179 s each on 16 vCPUs (AMD EPYC, Intel Xeon).", "r²SCAN+rVV10 elastic constants in VASP, 6 runs (97 to 104 atoms): 2,337 to 3,882 s each on 16 vCPUs (AMD EPYC, Intel Xeon).", "HSE06 levels in VASP, 4 runs (97 to 102 atoms): 237 to 289 s each on 16 vCPUs (AMD EPYC, Intel Xeon).", "r²SCAN optical spectrum in VASP, 4 runs (97 to 102 atoms): 1,092 to 2,461 s each on 16 vCPUs (AMD EPYC, Intel Xeon)."]}